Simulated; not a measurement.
{"kind": "the pinning of a ferroelectric domain wall by a point defect", "material": "AlN", "phase": "wurtzite (P6₃mc), whose non-polar parent has flat hexagonal layers. That phase is assumed, and needn't be the stable one, nor switch in practice", "condition": "on its own relaxed lattice", "wall": "180° wall on (21-30), an IDB* with a kink every 2½ cells, whose step moves those kinks", "defect": "Si in place of Al paired with C in place of N, neutral", "site": "at (0.333, 0.667, 0) and (0.333, 0.667, −0.5) of the non-polar parent's cell", "method": "Plane-wave PAW DFT at 0 K, with no applied field and no zero-point energy, in our DFT code, whose builds are named with the runs below. The main method is r²SCAN+rVV10, on whose forces the structures were relaxed. The periodic cell has 216 sites and two walls, and is 27 Å long. Its vectors are held at the clean cell's, midway through a step. The defect repeats every 8.2 Å along the wall, one to 82 Å², and every energy is for that area. One wall was put at 8 places, 1.0 Å apart. At each, the defect began on its own site, wherever the switching had carried that, and its diffusion wasn't searched. Deep in a domain the defect lies 8.5 Å or more from either wall. Each time DFT relaxed it, the learned potential PET-MAD then relaxed 11 shaken copies, and DFT tried the lowest other forms that it found, and those from the wall's other places, if any. A wall's stated distance leaves out any slide or lean of under a fifth of a step. At its lowest place, the host's moves and any empty site count from a clean cell whose wall lies only about there, which can shift them by 0.1 Å or more. A climbing elastic band joins each place to the next. It began on the clean wall's path, and on another too where PET-MAD found a lower one from other orders of the moving rows. The values in r²SCAN, PBEsol, LDA and HSE06 are single points on the main method's structures, stretched to each one's own lattice, which tend to agree better than separate relaxations would. Our DFT code's energies are on a shifted 2×2×1 k-mesh, at a cutoff of 540 eV (510 in HSE06). Its search for lower electronic states was on for each of those points, which were closed shells, without spin.", "numerical_checks": "For 55 cases in AlN, GaN and ZnO, a cell of 1.5 or 2 times the area, with longer columns, changed 54 bindings by 0.012 eV on average (7% of their mean size, and 0.15 eV at most, though some under 0.04 eV rose by half or more), and one by 0.22 eV, or 46% (GaN's N vacancy with a charge of +3, which took another form in the wider cell). But the barrier through the defect, less the clean wall's, fell in 46 of the 47 that have one, on average by about 100% of its mean size, and in nine enough to change its sign. For three defects in PbTiO₃, at 2.25 times the area, those two changes were 27% and 87%. For six at HfO₂'s Pbca wall, at twice the area, they were 7% and 104%, and for a charged vacancy the second changed sign. At another of HfO₂'s (010) walls three bindings fell by 8 to 38%, most for a charged vacancy that had held the wall partway through a step. So barriers, and such bindings, hold only for the cell that is named. Other walls of fluorites, and the niobates, hadn't been compared so. In 16 cases VASP's bindings on the same structures differed by 4% on average. Three times as many shaken copies changed none of 15 defects in AlN, HfO₂ and PbTiO₃ by over 1 meV, but shakes can miss a lower form altogether. Only fluorites can have had such starts, and the method says if they did. ", "series": ["The 180° wall on (21-30), an IDB* with a kink every 2½ cells, whose step moves those kinks, in AlN, on its own relaxed lattice, with a defect at (0.333, 0.667, 0) and (0.333, 0.667, −0.5) of the non-polar parent's cell, in a supercell of 216 sites, changing the defect"], "lab_check": "No measured barrier or binding energy was found, nor any directly measured wall energy, so those are unchecked. The main method met five of six marks on walls' structure and gap, which were set beforehand. At GaN's (10-10) wall one domain's Ga layers lie 7.5 pm along c from the other's N layers, against a measured 8 ± 1 (7% less), and the wall expands by 4.7 pm, against 0 ± 4, which is the miss (1.7% of the planes' spacing; Labat et al., doi:10.1021/acsnano.5b03857). That plane is lower than (11-20), as is seen. The gap there is unchanged within 0.4%, where luminescence suggests a fall of 0.55% (arXiv:1607.04036). That met its mark only barely, so small changes of a gap shouldn't be trusted. In GaN with 31% Sc, the steps between facing columns are 2% larger for the metals, and 15% smaller for N, than those imaged in a film that its authors modelled at that share (arXiv:2312.08645).", "frame": "The wall lies in the xy plane, with the domain A above it and B below, and a step moves it upwards, so that B grows. From the non-polar parent, A's cations are shifted against its anions towards +x, and B's towards −x, and at a 90° wall both towards +z as well. A row is a line of atoms along x.", "meanings": "The binding energy is how far the lowest of the wall's places lies below the defect deep in the domain that it prefers. It's about zero or negative for a defect that repels the wall. The highest climb is the largest rise from any place to a later one as the wall passes, where steps beyond those calculated are taken to have the clean barrier.", "binding_energy_eV": {"r²SCAN+rVV10": 0.107, "r²SCAN": 0.106, "PBEsol": 0.1, "LDA": 0.103, "HSE06": 0.106}, "energy_deep_in_B_less_that_deep_in_A_eV": {"r²SCAN+rVV10": -0.76, "r²SCAN": -0.76, "PBEsol": -0.704, "LDA": -0.718, "HSE06": -0.745}, "clean_wall's_barrier_eV": {"r²SCAN+rVV10": 1.025, "r²SCAN": 1.027, "PBEsol": 0.94, "LDA": 0.976, "HSE06": 1.011}, "barrier_of_the_step_through_the_defect_upwards_and_downwards_eV": {"r²SCAN+rVV10": [0.492, 1.22], "r²SCAN": [0.506, 1.237], "PBEsol": [0.436, 1.105], "LDA": [0.44, 1.12], "HSE06": [0.508, 1.221]}, "highest_climb_to_pass_the_defect_upwards_and_downwards_eV": {"r²SCAN+rVV10": [1.205, 2.034], "r²SCAN": [1.208, 2.038], "PBEsol": [1.109, 1.877], "LDA": [1.148, 1.931], "HSE06": [1.195, 2.008]}, "agreement": "The methods agree on the sign of the defect's binding energy to the wall, and span 7% of the largest value. The methods agree on the sign of the barrier of the step through the defect, as the mean of its two directions, less the clean wall's, and span 25% of the largest value. The methods agree on the sign of the highest climb to pass the defect, in the harder direction, less the clean wall's barrier, and span 7% of the largest value.", "as_the_wall_passes": {"states": ["defect deep in A", "wall 3.4 Å below the pair's middle", "top of band 1", "wall 2.4 Å below the pair's middle", "top of band 2", "wall 1.4 Å below the pair's middle", "top of band 3", "wall 0.3 Å below the pair's middle", "top of band 4", "wall 0.7 Å above the pair's middle", "top of band 5", "wall 1.7 Å above the pair's middle", "top of band 6", "wall 2.7 Å above the pair's middle", "top of band 7", "wall 3.7 Å above the pair's middle", "defect deep in B"], "energies_eV": {"r²SCAN+rVV10": [0.0, 0.04, 1.022, -0.038, 0.931, 0.163, 1.167, 0.077, 0.569, -0.651, 0.142, -0.867, 0.191, -0.825, 0.254, -0.748, -0.76], "r²SCAN": [0.0, 0.04, 1.026, -0.037, 0.934, 0.166, 1.172, 0.079, 0.586, -0.651, 0.146, -0.867, 0.194, -0.825, 0.257, -0.749, -0.76], "PBEsol": [0.0, 0.035, 0.935, -0.036, 0.851, 0.152, 1.073, 0.073, 0.509, -0.596, 0.122, -0.804, 0.167, -0.764, 0.226, -0.693, -0.704], "LDA": [0.0, 0.036, 0.97, -0.038, 0.883, 0.154, 1.111, 0.073, 0.513, -0.607, 0.14, -0.821, 0.188, -0.78, 0.248, -0.706, -0.718], "HSE06": [0.0, 0.038, 1.01, -0.037, 0.921, 0.168, 1.157, 0.083, 0.591, -0.63, 0.148, -0.851, 0.195, -0.809, 0.257, -0.734, -0.745]}}, "in_r²SCAN+rVV10": {"clean_wall_energy_mJ_per_m2": 292, "single_domain": {"lattice_Å": {"a": 3.104, "c": 4.973}, "change_of_polarisation_as_the_wall_passes_by_Berry_phases_µC_per_cm2": 269.7}, "deep_in_A": {"Si in place of Al": {"distances_to_the_nearest_counter_ions_Å": [1.78, 1.78, 1.78, 1.8, 3.05], "Bader_charge": 3.15}, "C in place of N": {"distances_to_the_nearest_counter_ions_Å": [1.87, 1.87, 1.87, 1.89, 3.05], "Bader_charge": -3.09}, "from_the_first_part_to_the_second_Å": [-3.05, 0.0, 0.0], "furthest_move_of_a_host_atom": "N, by 0.13 Å"}, "deep_in_B": {"Si in place of Al": {"distances_to_the_nearest_counter_ions_Å": [1.79, 1.81, 1.81, 1.81, 3.15], "Bader_charge": 3.08}, "C in place of N": {"distances_to_the_nearest_counter_ions_Å": [1.79, 1.92, 1.92, 1.92, 3.1], "Bader_charge": -3.05}, "from_the_first_part_to_the_second_Å": [-1.79, 0.0, 0.0], "furthest_move_of_a_host_atom": "N, by 0.10 Å"}, "at_the_lowest_of_the_wall's_places": {"Si in place of Al": {"distances_to_the_nearest_counter_ions_Å": [1.78, 1.79, 1.79, 1.82, 3.16], "Bader_charge": 3.1}, "C in place of N": {"distances_to_the_nearest_counter_ions_Å": [1.78, 1.91, 1.91, 1.93, 3.12], "Bader_charge": -3.06}, "from_the_first_part_to_the_second_Å": [-1.78, 0.0, 0.0], "furthest_move_of_a_host_atom": "N, by 0.11 Å"}}, "from_the_last_filled_level_to_the_first_empty_one_on_the_k-mesh_deep_in_A_deep_in_B_and_at_the_lowest_place_eV": {"r²SCAN+rVV10": [4.76, 5.07, 5.11], "HSE06": [5.47, 5.8, 5.84], "with_the_walls_and_no_defect": {"r²SCAN+rVV10": 5.59, "HSE06": 6.35}}, "structure_in_r²SCAN+rVV10": {"about": "The atoms within 3.9 Å of the first-named part of the defect at the lowest of the wall's places, in Å from it.", "atoms": ["Si 0.000 0.000 0.000", "C -1.782 -0.001 0.000", "N 0.638 1.648 0.281", "N 0.638 -1.120 1.247", "N 0.630 -0.568 -1.607", "Al -2.445 1.761 0.308", "Al -2.449 -1.192 1.339", "Al -2.452 -0.593 -1.708", "Al 0.029 -2.899 0.975", "Al 0.020 2.909 -1.019", "Al 0.022 0.585 -3.036", "Al 0.022 -2.357 -2.020", "Al 2.549 -0.592 -1.686", "Al 2.578 1.728 0.298", "Al 2.572 -1.181 1.313", "N 3.158 -0.008 -0.008", "Al 0.712 2.340 2.074", "Al 0.707 -0.573 3.089", "N 0.120 1.167 3.404", "N -1.875 -2.934 1.008", "N 0.619 2.340 -2.710", "N -1.861 2.959 -1.023", "N -1.863 -2.362 -2.059", "N -1.865 0.583 -3.078", "N 0.624 -3.546 -0.676"]}, "run_times": ["r²SCAN+rVV10 relaxation of the unit cell in our DFT code, with starts or steps proposed by the learned potential PET-MAD, and its Berry phases (4 atoms): 26 s on 8 vCPUs (AMD EPYC).", "r²SCAN+rVV10 relaxations and elastic bands of a clean wall in our DFT code, with starts or steps proposed by the learned potential PET-MAD (108 atoms): 710 s on 8 vCPUs (AMD EPYC).", "r²SCAN+rVV10 single points in our DFT code, with a search for lower electronic states, 2 runs (108 to 216 atoms): 142 to 404 s each on 8 vCPUs (AMD EPYC).", "r²SCAN+rVV10 relaxations and elastic bands of the clean wall in the defect's cell, in our DFT code, with starts or steps proposed by the learned potential PET-MAD (216 atoms): 2,170 s on 16 vCPUs (AMD EPYC).", "r²SCAN+rVV10 relaxations of the defect with the wall at one place, in our DFT code, with starts or steps proposed by the learned potential PET-MAD, 10 runs (216 atoms): 127 to 260 s each on 16 vCPUs (AMD EPYC, Intel Xeon).", "r²SCAN+rVV10 relaxations in our DFT code, where the defect's forms at the wall's places differed, from each other's: 4 s on 16 vCPUs (AMD EPYC).", "r²SCAN+rVV10 elastic bands of one step of the wall, in our DFT code, with starts or steps proposed by the learned potential PET-MAD, 7 runs (216 atoms): 611 to 1,428 s each on 16 vCPUs (AMD EPYC, Intel Xeon).", "r²SCAN relaxation of the unit cell in our DFT code, with starts or steps proposed by the learned potential PET-MAD, and its Berry phases (4 atoms): 22 s on 8 vCPUs (AMD EPYC).", "r²SCAN single points in our DFT code, with a search for lower electronic states (216 atoms): 356 s on 8 vCPUs (AMD EPYC).", "PBEsol relaxation of the unit cell in our DFT code, with starts or steps proposed by the learned potential PET-MAD, and its Berry phases (4 atoms): 20 s on 8 vCPUs (AMD EPYC).", "PBEsol single points in our DFT code, with a search for lower electronic states (216 atoms): 223 s on 8 vCPUs (AMD EPYC).", "LDA relaxation of the unit cell in our DFT code, with starts or steps proposed by the learned potential PET-MAD, and its Berry phases (4 atoms): 17 s on 8 vCPUs (AMD EPYC).", "LDA single points in our DFT code, with a search for lower electronic states (216 atoms): 212 s on 8 vCPUs (AMD EPYC).", "HSE06 relaxation of the unit cell in our DFT code, with starts or steps proposed by the learned potential PET-MAD (4 atoms): 19 s on 8 vCPUs (AMD EPYC).", "HSE06 single points in our DFT code, with a search for lower electronic states, 2 runs (216 atoms): 95 to 169 s each on one H200.", "r²SCAN+rVV10 single points in our DFT code, with a search for lower electronic states (216 atoms): 413 s on 16 vCPUs (AMD EPYC).", "r²SCAN single points in our DFT code, with a search for lower electronic states (216 atoms): 317 s on 16 vCPUs (AMD EPYC).", "PBEsol single points in our DFT code, with a search for lower electronic states (216 atoms): 263 s on 16 vCPUs (AMD EPYC).", "LDA single points in our DFT code, with a search for lower electronic states (216 atoms): 310 s on 16 vCPUs (AMD EPYC)."]}